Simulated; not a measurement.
{"series": "Knocking atoms off a rearranged form of bare monoclinic HfO₂(001), then modified (O replaced by S: 1 in the cell, or 0.9 per nm²), along the normal", "what_changes": "the kicked atoms", "about": "These values are gathered from the members' own records, and the series may have further members that aren't given here. A pair of members is compared in the methods that have both. The methods disagree on it if two put it in opposite orders, each by more than any stated margin, and it's otherwise too close to tell if one is within that margin. Signs are counted likewise. A percentage is null where the mean size is within the margin. Agreement between methods doesn't show that they're right.", "quantities": [{"quantity": "the least kick that takes it off, in eV", "methods_and_checks": ["Molecular dynamics in r²SCAN in VASP, on few k-points, with each threshold found to within 3%. Where surfaces are compared, each has one site, chosen for its few bonds to the host, and beside a foreign atom if any is. It needn't be the easiest site. A group's atoms all get the same velocity, and the threshold for a recoil of just one of them could be quite different. A sample was searched again in other functionals. Three thresholds in r²SCAN were checked against electron-beam damage. A threshold's largest part is the energy to free an atom, which was checked by 24 elements' cohesive energies, without zero-point or spin–orbit terms. In r²SCAN those are a mean of 0.36 eV (6%) off, and the differences between elements 0.51 eV (25%), of which 94% have the right sign. The three thresholds meet the marks that were set beforehand, and those differences miss theirs, of 20%. Neither check has a surface of this sort, so it's unchecked."], "members": [{"member": "Hf from atom 84, with 6 bonds to O and S", "note": "HfO₂ leaves. Its own record lists doubts.", "r²SCAN": 14.8}, {"member": "HfS from atom 84, with 7 bonds to Hf and O", "note": "HfO₂S leaves.", "r²SCAN": 21.0}, {"member": "S from atom 95, with 3 bonds to Hf", "r²SCAN": 8.3}]}, {"quantity": "the frozen removal energy, in eV", "methods_and_checks": ["In VASP, on few k-points. The energy to take the kicked atoms far away with every atom frozen, theirs and the slab's, as single points on the r²SCAN structure. The slab and the free atoms are each neutral, and each the lowest that a few starting spins led to. The other methods start from r²SCAN's electronic states, and only rVV10 has long-range dispersion. Nothing relaxes, so it's more than a desorption energy. It can't be measured."], "members": [{"member": "Hf from atom 84, with 6 bonds to O and S", "note": "Its own record lists doubts.", "r²SCAN": 23.19, "r²SCAN+rVV10": 23.5, "PBEsol": 23.46, "RPBE": 21.17, "HSE06": 23.12}, {"member": "HfS from atom 84, with 7 bonds to Hf and O", "r²SCAN": 23.34, "r²SCAN+rVV10": 23.82, "PBEsol": 23.02, "RPBE": 20.48, "HSE06": 23.25}, {"member": "S from atom 95, with 3 bonds to Hf", "r²SCAN": 7.78, "r²SCAN+rVV10": 7.92, "PBEsol": 7.88, "RPBE": 7.08, "HSE06": 7.61}], "agreement": {"margin": 0.1, "all methods": {"on_each_member's_sign": {"agree": 3, "disagree": 0}, "on_each_pair's_order": {"agree": 2, "disagree": 1}}, "r²SCAN+rVV10 against r²SCAN": {"on_each_member's_sign": {"agree": 3, "disagree": 0}, "on_each_pair's_order": {"agree": 3, "disagree": 0}, "mean_difference": 0.31, "mean_absolute_difference_as_percent_of_the_mean_size": 1.7, "mean_absolute_difference_in_changes_between_members_as_percent_of_their_mean_size": 2.2}, "PBEsol against r²SCAN": {"on_each_member's_sign": {"agree": 3, "disagree": 0}, "on_each_pair's_order": {"agree": 2, "disagree": 1}, "mean_difference": 0.0167, "mean_absolute_difference_as_percent_of_the_mean_size": 1.3, "mean_absolute_difference_in_changes_between_members_as_percent_of_their_mean_size": 3.8}, "RPBE against r²SCAN": {"on_each_member's_sign": {"agree": 3, "disagree": 0}, "on_each_pair's_order": {"agree": 2, "disagree": 1}, "mean_difference": -1.86, "mean_absolute_difference_as_percent_of_the_mean_size": 10.3, "mean_absolute_difference_in_changes_between_members_as_percent_of_their_mean_size": 13.9}, "HSE06 against r²SCAN": {"on_each_member's_sign": {"agree": 3, "disagree": 0}, "on_each_pair's_order": {"agree": 3, "disagree": 0}, "mean_difference": -0.11, "mean_absolute_difference_as_percent_of_the_mean_size": 0.6, "mean_absolute_difference_in_changes_between_members_as_percent_of_their_mean_size": 0.6}}}]}